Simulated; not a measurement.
{"formula": "Eu2Mg3H10", "space_group": "C2/m", "property": "phonon spectrum", "method": {"name": "harmonic phonons by finite displacements in r²SCAN", "program": "Our DFT code for the forces and phonopy 4.13 for the interpolation, with our own scripts for the force constants and sums", "known_error": "In our tests of r²SCAN, 11 of 136 crystals with a measured structure had an imaginary mode, and in 7 crystals whose lowest mode was at 20i to 73i cm⁻¹, VASP's lay within 9 cm⁻¹ of it."}, "notes": ["The force constants are from frozen waves at 6 distinct wavevectors, on a superlattice that is at least 11 Å across.", "The LO–TO splitting is from Born charges and ε∞ found by perturbation theory in our DFT code with PBEsol+U, on the crystal as relaxed in PBEsol+U, with a U of 8.8 eV on Eu, so the longitudinal modes and the highest frequency are less sure than the rest.", "The zone's boundary is listed only where a wave doubles the cell.", "The dispersion's lines are in the reciprocal axes of the conventional cell, and run from Γ up to the wave that doubles the primitive cell. A point with * is interpolated, which is least sure for the lowest branches, and can make a real mode imaginary. At ζ = 0 the longitudinal modes have their shift for that direction.", "A negative frequency is an imaginary one.", "Wavevectors q are in the reciprocal axes of the conventional cell.", "The remaining notes are on the crystal's structure and ground state.", "The measured crystal that matches it was made under high pressure, and may be only metastable at normal pressure.", "r²SCAN can make the volume of a compound of divalent Eu 5% too small.", "r²SCAN puts europium's filled 4f states too high, so the real gap may be much wider than r²SCAN's.", "r²SCAN can choose the wrong magnetic order, or give one to a crystal that really has none."], "caution": "Some of these results are doubtful; see the notes after them.", "values": {"has_imaginary_modes": true, "most_imaginary_frequency_cm-1": -264, "most_imaginary_at": "q = (1, 0, 0)", "highest_frequency_cm-1": 1593, "optical_frequencies_at_gamma_cm-1": [-239, -151, -11, 26, 43, 62, 70, 76, 83, 85, 101, 111, 133, 136, 149, 163, 204, 208, 215, 226, 229, 252, 257, 259, 263, 283, 290, 297, 372, 419, 426, 486, 490, 498, 509, 579, 603, 613, 631, 653, 668, 681, 689, 696, 720, 722, 723, 746, 784, 806, 820, 825, 834, 846, 861, 863, 874, 882, 904, 939, 1004, 1008, 1011, 1024, 1052, 1078, 1097, 1104, 1137, 1144, 1193, 1198, 1215, 1216, 1251, 1259, 1274, 1308, 1312, 1339, 1364, 1379, 1413, 1418, 1441, 1490, 1592], "frequencies_at_zone_boundary_cm-1": {"q = (1, 0, 0)": [-264, -145, 14, 42, 46, 48, 54, 66, 67, 72, 78, 82, 84, 95, 128, 132, 143, 172, 175, 198, 201, 202, 216, 242, 249, 252, 262, 271, 284, 291, 291, 394, 429, 434, 472, 501, 515, 577, 591, 593, 608, 648, 667, 670, 674, 699, 700, 719, 734, 749, 769, 807, 807, 812, 841, 856, 856, 857, 868, 874, 883, 921, 926, 1002, 1004, 1017, 1043, 1052, 1082, 1104, 1107, 1146, 1147, 1197, 1200, 1212, 1241, 1243, 1255, 1262, 1266, 1362, 1364, 1381, 1382, 1400, 1418, 1435, 1493, 1593], "q = (0, 0, 1/2)": [-209, -136, -31, 37, 48, 59, 62, 63, 71, 73, 78, 80, 96, 109, 130, 138, 156, 158, 181, 183, 198, 224, 228, 233, 251, 253, 260, 267, 271, 286, 298, 403, 426, 457, 458, 466, 474, 530, 595, 615, 633, 643, 650, 656, 662, 678, 690, 733, 746, 771, 789, 813, 826, 829, 840, 843, 846, 854, 856, 881, 890, 921, 927, 1004, 1004, 1020, 1047, 1055, 1065, 1078, 1122, 1134, 1167, 1190, 1198, 1204, 1224, 1255, 1269, 1274, 1309, 1313, 1339, 1358, 1395, 1414, 1432, 1445, 1494, 1592], "q = (1, 0, 1/2)": [-183, -138, -33, 35, 40, 52, 60, 62, 66, 68, 83, 92, 93, 114, 133, 143, 153, 172, 176, 189, 198, 208, 228, 237, 239, 251, 255, 274, 293, 299, 301, 329, 428, 439, 457, 473, 483, 549, 588, 624, 635, 637, 647, 652, 668, 690, 711, 722, 740, 757, 762, 798, 832, 841, 842, 842, 852, 860, 860, 882, 888, 911, 936, 1005, 1012, 1014, 1049, 1055, 1077, 1081, 1127, 1128, 1155, 1190, 1202, 1211, 1240, 1246, 1253, 1259, 1274, 1338, 1358, 1382, 1395, 1400, 1420, 1451, 1492, 1591], "q = (1/2, 1/2, 0)": [19, 32, 54, 54, 61, 63, 67, 72, 73, 77, 81, 82, 125, 135, 143, 163, 166, 191, 194, 211, 214, 222, 235, 247, 256, 268, 279, 291, 303, 303, 309, 338, 430, 464, 520, 523, 523, 541, 571, 593, 606, 622, 623, 659, 678, 694, 708, 721, 738, 754, 771, 777, 780, 790, 818, 822, 874, 876, 897, 901, 925, 936, 947, 976, 998, 1015, 1047, 1073, 1092, 1132, 1138, 1144, 1162, 1183, 1203, 1205, 1212, 1243, 1261, 1265, 1296, 1316, 1358, 1363, 1384, 1407, 1421, 1466, 1468, 1590], "q = (1/2, 1/2, 1/2)": [32, 38, 48, 51, 55, 63, 67, 68, 73, 82, 99, 100, 101, 121, 147, 172, 176, 181, 190, 211, 214, 229, 232, 236, 259, 267, 268, 292, 297, 319, 326, 338, 442, 462, 484, 497, 502, 543, 553, 572, 608, 638, 663, 664, 682, 702, 711, 724, 725, 738, 748, 770, 797, 808, 821, 844, 859, 866, 892, 895, 906, 940, 949, 986, 994, 1025, 1050, 1085, 1087, 1128, 1138, 1145, 1161, 1178, 1204, 1205, 1210, 1240, 1260, 1266, 1296, 1303, 1354, 1370, 1388, 1407, 1433, 1466, 1470, 1587]}, "dispersion_cm-1": {"(ζ, 0, 0)": {"ζ = 0": [-239, -151, -11, 0, 0, 0, 43, 45, 63, 70, 76, 83, 85, 101, 119, 136, 139, 155, 163, 204, 208, 215, 226, 229, 253, 257, 259, 263, 283, 290, 297, 377, 419, 426, 486, 490, 498, 535, 582, 603, 631, 653, 668, 681, 689, 696, 720, 722, 723, 746, 781, 806, 820, 825, 832, 834, 858, 861, 869, 874, 882, 904, 939, 1004, 1009, 1011, 1041, 1053, 1078, 1104, 1109, 1144, 1146, 1193, 1198, 1215, 1216, 1252, 1259, 1274, 1308, 1339, 1351, 1368, 1379, 1413, 1420, 1441, 1492, 1592], "ζ = 1/2*": [-252, -148, 3, 27, 33, 44, 45, 60, 61, 75, 77, 81, 82, 98, 124, 132, 147, 156, 168, 200, 204, 215, 226, 236, 239, 258, 262, 268, 283, 290, 294, 386, 426, 426, 480, 493, 509, 553, 584, 602, 623, 650, 667, 676, 679, 697, 713, 720, 730, 747, 776, 806, 812, 817, 837, 845, 858, 860, 871, 871, 883, 911, 935, 1004, 1004, 1015, 1042, 1052, 1080, 1104, 1108, 1144, 1147, 1197, 1198, 1213, 1221, 1253, 1258, 1270, 1280, 1356, 1363, 1366, 1380, 1409, 1419, 1438, 1493, 1592], "ζ = 1": [-264, -145, 14, 42, 46, 48, 54, 66, 67, 72, 78, 82, 84, 95, 128, 132, 143, 172, 175, 198, 201, 202, 216, 242, 249, 252, 262, 271, 284, 291, 291, 394, 429, 434, 472, 501, 515, 577, 591, 593, 608, 648, 667, 670, 674, 699, 700, 719, 734, 749, 769, 807, 807, 812, 841, 856, 856, 857, 868, 874, 883, 921, 926, 1002, 1004, 1017, 1043, 1052, 1082, 1104, 1107, 1146, 1147, 1197, 1200, 1212, 1241, 1243, 1255, 1262, 1266, 1362, 1364, 1381, 1382, 1400, 1418, 1435, 1493, 1593]}, "(0, ζ, 0)": {"ζ = 0": [-239, -11, 0, 0, 0, 26, 43, 62, 70, 76, 79, 85, 101, 111, 122, 133, 137, 149, 163, 204, 208, 215, 226, 232, 252, 257, 259, 263, 283, 292, 297, 372, 419, 426, 486, 498, 509, 579, 603, 607, 613, 631, 654, 668, 681, 689, 711, 720, 722, 728, 746, 784, 806, 820, 825, 846, 861, 863, 866, 882, 904, 939, 957, 1004, 1008, 1011, 1024, 1053, 1097, 1104, 1112, 1137, 1144, 1198, 1215, 1215, 1231, 1251, 1259, 1274, 1310, 1312, 1339, 1364, 1379, 1418, 1425, 1441, 1490, 1592], "ζ = 1/2*": [14, 36, 51, 57, 59, 64, 67, 69, 75, 76, 79, 85, 125, 132, 145, 161, 167, 189, 196, 207, 218, 227, 229, 251, 255, 266, 279, 291, 299, 306, 309, 338, 432, 463, 513, 516, 532, 542, 586, 593, 604, 616, 627, 644, 693, 693, 696, 726, 739, 748, 773, 776, 785, 788, 819, 821, 874, 878, 894, 902, 925, 936, 947, 976, 998, 1015, 1047, 1074, 1091, 1126, 1144, 1147, 1158, 1183, 1200, 1206, 1216, 1246, 1261, 1264, 1284, 1329, 1353, 1370, 1373, 1415, 1416, 1465, 1469, 1590], "ζ = 1": [-264, -145, 14, 42, 46, 48, 54, 66, 67, 72, 78, 82, 84, 95, 128, 132, 143, 172, 175, 198, 201, 202, 216, 242, 249, 252, 262, 271, 284, 291, 291, 394, 429, 434, 472, 501, 515, 577, 591, 593, 608, 648, 667, 670, 674, 699, 700, 719, 734, 749, 769, 807, 807, 812, 841, 856, 856, 857, 868, 874, 883, 921, 926, 1002, 1004, 1017, 1043, 1052, 1082, 1104, 1107, 1146, 1147, 1197, 1200, 1212, 1241, 1243, 1255, 1262, 1266, 1362, 1364, 1381, 1382, 1400, 1418, 1435, 1493, 1593]}, "(0, 0, ζ)": {"ζ = 0": [-239, -151, -11, 0, 0, 0, 43, 55, 70, 74, 76, 83, 85, 101, 128, 136, 137, 163, 173, 204, 208, 215, 226, 229, 252, 257, 259, 263, 283, 290, 297, 393, 419, 426, 486, 490, 498, 512, 593, 603, 631, 653, 668, 681, 684, 689, 696, 720, 723, 746, 784, 806, 820, 825, 834, 841, 850, 861, 874, 876, 882, 927, 939, 1004, 1009, 1011, 1029, 1053, 1078, 1101, 1104, 1142, 1144, 1193, 1198, 1215, 1216, 1259, 1263, 1274, 1308, 1315, 1339, 1379, 1381, 1413, 1439, 1441, 1492, 1592], "ζ = 1/4*": [-226, -143, -17, 28, 32, 48, 58, 58, 64, 73, 75, 89, 93, 96, 129, 137, 145, 163, 173, 193, 200, 214, 237, 239, 248, 254, 260, 261, 280, 288, 295, 400, 426, 431, 470, 479, 496, 520, 589, 612, 635, 638, 656, 670, 677, 685, 692, 728, 742, 755, 783, 811, 818, 830, 839, 842, 847, 858, 866, 881, 882, 924, 934, 1004, 1005, 1016, 1037, 1054, 1078, 1078, 1121, 1132, 1157, 1195, 1195, 1209, 1221, 1257, 1265, 1275, 1308, 1315, 1339, 1368, 1388, 1414, 1431, 1448, 1493, 1592], "ζ = 1/2": [-209, -136, -31, 37, 48, 59, 62, 63, 71, 73, 78, 80, 96, 109, 130, 138, 156, 158, 181, 183, 198, 224, 228, 233, 251, 253, 260, 267, 271, 286, 298, 403, 426, 457, 458, 466, 474, 530, 595, 615, 633, 643, 650, 656, 662, 678, 690, 733, 746, 771, 789, 813, 826, 829, 840, 843, 846, 854, 856, 881, 890, 921, 927, 1004, 1004, 1020, 1047, 1055, 1065, 1078, 1122, 1134, 1167, 1190, 1198, 1204, 1224, 1255, 1269, 1274, 1309, 1313, 1339, 1358, 1395, 1414, 1432, 1445, 1494, 1592]}}, "density_of_states": {"bin_width_cm-1": 100, "percent_of_modes": [12, 7, 11, 3, 4, 4, 7, 7, 9, 4, 6, 5, 7, 5, 4, 1], "percent_imaginary": 1.8}, "mean_frequency_cm-1": null, "zero_point_energy_meV_per_atom": null, "vibrational_entropy_J_per_K_mol_atoms": null, "isochoric_heat_capacity_J_per_K_mol_atoms": null}, "structure": {"cell": {"a": 17.378, "b": 5.62, "c": 7.246, "beta": 110.93}, "sites": [["Eu", "4i", 0.1165, 0, 0.722], ["Eu", "4i", 0.2231, 0, 0.3186], ["Mg", "4g", 0, 0.2415, 0], ["Mg", "4i", 0.3245, 0, 0.9755], ["Mg", "4i", 0.4248, 0, 0.5524], ["H", "4e", 0.25, 0.25, 0], ["H", "4h", 0, 0.2642, 0.5], ["H", "4i", 0.0118, 0, 0.1919], ["H", "4i", 0.2598, 0, 0.7019], ["H", "4i", 0.3638, 0, 0.2579], ["H", "4i", 0.4808, 0, 0.823], ["H", "8j", 0.1151, 0.2244, 0.0337], ["H", "8j", 0.1542, 0.2526, 0.4817]], "relaxed_in": "r²SCAN", "starting_structure": "a calculated one from the Materials Project"}, "ground_state": {"method": "r²SCAN", "program": "our DFT code", "energy_above_hull_meV_per_atom": 14, "magnetic_order": "ferromagnetic"}, "notes_on_the_results": {"notes": ["There are imaginary modes at 4 of the 6 wavevectors that were calculated. The lowest calculated mode is 264i cm⁻¹ at the zone-boundary point q = (1, 0, 0). It has 93% of its kinetic energy on H. H moves furthest. So the crystal would distort at 0 K, unless zero-point motion prevents it. Heat can make such a structure stable, which harmonic phonons can't show.", "The optical frequencies at Γ are without the shift of the longitudinal modes, which takes none above the highest.", "The sums over the modes don't count as values, since they need every mode to be real. With every imaginary mode, which is 1.8% of all, taken as a real one of the same size, the sums over the zone give a mean frequency of 674 cm⁻¹, a zero-point energy of 125.4 meV per atom, and at 298 K an entropy of 14.9 and a heat capacity of 12.7 J/(K·mol of atoms). The lowest gap in the spectrum runs from 957 to 976 cm⁻¹.", "The forces are those of its calculated ferromagnetic order at 0 K."]}, "run_times": {"this_property": ["Our DFT code, r²SCAN single point, 234 runs (spin-polarised): from 26 s (30 atoms, 192 k-points) to 6.3 min (60 atoms, 96 k-points) on 16 vCPUs, summing to 9.1 h.", "Our DFT code, PBEsol+U single point (30 atoms, 36 k-points, spin-polarised): 16 s on 4 vCPUs (AMD EPYC).", "Our DFT code, PBEsol+U single point (30 atoms, 135 k-points, spin-polarised): 11 s on 16 vCPUs (AMD EPYC).", "Our DFT code, PBEsol+U relaxation (30 atoms, 36 k-points, spin-polarised, 5 steps): 13 s on 16 vCPUs (AMD EPYC).", "Our DFT code, PBEsol+U single point with band energies, 3 runs (30 atoms, 135 k-points, spin-polarised): from 15 s (bands at 15 k-points) to 24 s (bands at 68 k-points) on 16 vCPUs (AMD EPYC), summing to 58 s.", "Our DFT code, PBEsol+U DFPT permittivity and Born charges with their ground state (30 atoms, 48 k-points, further k-points of its own for the field's response, spin-polarised): 99 s on 16 vCPUs (AMD EPYC).", "phonopy, phonon spectrum and thermal properties from given force constants (30 atoms): 18 s on 4 vCPUs (AMD EPYC).", "phonopy, phonon density of states from given force constants (30 atoms): 6 s on 4 vCPUs (AMD EPYC).", "phonopy, phonon dispersion from given force constants (30 atoms): 2 s on 4 vCPUs (AMD EPYC).", "Together these used 146 vCPU-hours."]}}